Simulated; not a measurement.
{"formula": "Ca4Al6WO16", "space_group": "I-4", "property": "refractive index and optical absorption", "method": {"name": "r²SCAN by independent particles, moved to HSE06's gap, without excitons, local fields, phonons or spin–orbit coupling", "program": "dft", "known_error": "In our tests on 54 crystals with direct gaps over 1.2 eV, it missed the refractive index measured below the gap by 3% on average, while Abbe numbers were about a quarter too high, and absorption near the edge was often only half the measured."}, "notes": ["If p, d or f levels of W form a band edge, spin–orbit coupling mixes them, which can brighten a weak or forbidden transition, though not one that parity forbids.", "The onsets share the error of HSE06's gap. In our tests on 35 oxides of early transition metals to which it gave over 4 eV, HSE06's gap was always wider than the measured one, mostly an edge of absorption, by 1.0 eV on average.", "The remaining notes are on the crystal's structure and ground state.", "In a wide-gap oxide of Ti, V, Nb, Ta, Mo or W, the gap in r²SCAN is typically 0 to 15% below the measured edge of absorption, by our tests."], "values": {"refractive_index_at_long_wavelengths": 1.63, "electronic_permittivity": 2.64, "refractive_index_at_589_nm": 1.64, "birefringence_at_long_wavelengths": 0.001, "birefringence_at_589_nm": 0.001, "abbe_number": 50, "onset_of_direct_absorption_at_1_per_μm_eV": 6.24, "onset_above_band_gap_eV": 0.54, "onset_of_direct_absorption_at_10_per_μm_eV": 6.84, "direct_absorption_at_589_nm_per_μm": 0, "efficiency_of_an_ideal_solar_cell_0.5_μm_thick_by_direct_absorption_percent": 0.0}, "structure": {"cell": {"a": 9.249, "c": 9.456}, "sites": [["Ca", "8g", 0.2137, 0.2494, 0.0164], ["Al", "2a", 0, 0, 0], ["Al", "2b", 0, 0, 0.5], ["Al", "8g", 0.0158, 0.2476, 0.7437], ["W", "2c", 0, 0.5, 0.25], ["O", "8g", 0.0153, 0.8434, 0.9024], ["O", "8g", 0.0209, 0.3448, 0.1412], ["O", "8g", 0.0688, 0.1496, 0.5942], ["O", "8g", 0.1484, 0.667, 0.7081]], "relaxed_in": "r²SCAN", "starting_structure": "a calculated one from the Alexandria database"}, "ground_state": {"method": "r²SCAN", "program": "dft", "energy_above_hull_meV_per_atom": 35, "magnetic_order": "none"}, "notes_on_the_results": {"notes": ["Every transition is moved up by 1.08 eV, which makes the least direct gap 5.70 eV, as in HSE06. That is also its band gap.", "The transition across r²SCAN's least direct gap, at Γ, is forbidden or nearly so: its Kane energy 2|p|²/m is under 0.01 eV. The first transition at that point whose mean Kane energy is 1 eV or more lies 1.06 eV higher.", "Direct absorption that is under 1 per μm, but can still matter in a thick piece, begins at the least direct gap of 5.70 eV.", "The polarisations' onsets lie close together: their spread, from where one reaches 1 per μm to where all do, is 0.07 eV.", "Up to 13 eV, the mean ε₂, smoothed by 0.1 eV, has peaks of 2.4 at 7.4 eV, 3.9 at 10.5 eV and 3.1 at 11.5 eV."]}, "run_times": {"this_property": ["HSE06 single point with band energies (27 atoms, 16 k-points, bands at 2 k-points): 35 s on 16 vCPUs (AMD EPYC).", "r²SCAN single point with independent-particle optics, 2 runs (27 atoms, 45 k-points): 35 s (1 k-point for the optics, 78 empty bands) and 6.5 min (110 empty bands, k·p interpolation between the k-points) on 4 vCPUs (AMD EPYC).", "Together these used 38 vCPU-minutes."]}}